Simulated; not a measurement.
{"formula": "RbGdMnSe3", "space_group": "Cmcm", "property": "refractive index and optical absorption", "method": {"name": "r²SCAN+rVV10 by independent particles, moved to HSE06's gap, without excitons, local fields, phonons or spin–orbit coupling", "program": "dft", "known_error": "We have no test on magnets, and in our tests on 54 other crystals with direct gaps over 1.2 eV, it missed the refractive index measured below the gap by 3% on average."}, "notes": ["The onsets share the error of HSE06's gap. In our tests on 44 magnetic insulators of 3d metals, HSE06 missed the measured gap, mostly an edge of absorption, by 0.7 eV on average, and was usually too wide.", "The remaining notes are on the crystal's structure and ground state.", "Without a U, the gap in r²SCAN+rVV10 of a compound with moments on an open d shell can be several times too narrow.", "r²SCAN+rVV10 can choose the wrong magnetic order, or give one to a crystal that really has none."], "caution": "The crystal's structure or ground state is in some doubt; see the notes after the results.", "structure": {"cell": {"a": 4.195, "b": 14.967, "c": 11.08}, "sites": [["Rb", "4c", 0, 0.2581, 0.25], ["Gd", "4a", 0, 0, 0], ["Mn", "4c", 0, 0.539, 0.25], ["Se", "4c", 0, 0.9409, 0.25], ["Se", "8f", 0, 0.374, 0.5597]], "relaxed_in": "r²SCAN+rVV10", "starting_structure": "a calculated one from the Open Quantum Materials Database"}, "values": {"refractive_index_at_long_wavelengths": 2.27, "electronic_permittivity": 5.17, "refractive_index_at_589_nm": 2.42, "refractive_index_at_589_nm_by_polarisation": {"along a": 2.48, "along b": 2.26, "along c": 2.51}, "birefringence_at_long_wavelengths": 0.183, "birefringence_at_589_nm": 0.257, "abbe_number": 11, "onset_of_direct_absorption_at_1_per_μm_eV": 3.15, "onset_above_band_gap_eV": 0.24, "onset_of_direct_absorption_at_10_per_μm_eV": 3.39, "direct_absorption_at_589_nm_per_μm": 0, "efficiency_of_an_ideal_solar_cell_0.5_μm_thick_by_direct_absorption_percent": 3.1}, "ground_state": {"method": "r²SCAN+rVV10", "program": "dft", "energy_above_hull_meV_per_atom": 0, "magnetic_order": "antiferromagnetic"}, "notes_on_the_results": {"notes": ["Every transition is moved up by 0.93 eV, which makes the least direct gap 2.98 eV, as in HSE06. The band gap in HSE06 is 2.91 eV, and without phonons nothing is absorbed between the two.", "The transition across r²SCAN+rVV10's least direct gap is forbidden or nearly so: its Kane energy 2|p|²/m is under 0.01 eV. The first transition at that point whose mean Kane energy is 1 eV or more lies 1.82 eV higher.", "Some polarisation reaches 1 per μm at 3.13 eV, and at 3.27 eV all of them do, a spread of 0.14 eV. By axis, it is first reached at 3.16 eV along a, 3.27 eV along b and 3.13 eV along c.", "Up to 10 eV, the mean ε₂, smoothed by 0.1 eV, has 5 peaks, of which the lowest in energy and the most prominent are 4.2 at 3.6 eV, 5.0 at 4.4 eV, 5.2 at 5.4 eV and 6.2 at 7.1 eV.", "Sunlight (AM1.5G) offers 2.4 mA/cm² above the band gap of 2.91 eV, of which a film 500 nm thick on a mirror, with no reflection at its front, absorbs 1.3 by direct transitions. With only the radiative loss of a perfect absorber with that gap, a film's efficiency would be 3.1%.", "In a magnet one shift for all transitions is crude, and those within an ion's own shell, which colour many such crystals, are missing. Its magnetic order, with its orbitals, has less symmetry than the given structure, and so adds to any difference between polarisations. Domains, or warmth, would average that part out. r²SCAN+rVV10 misplaces the f levels of Gd, so the transitions from or to them are unreliable.", "The remaining notes are on the crystal's structure and ground state.", "In its magnetic order, a distortion shifts atoms by up to 0.01 Å, which is averaged out in the structure that is given."]}, "run_times": {"this_property": ["HSE06 single point with band energies (24 atoms, 12 k-points, bands at 8 k-points, spin-polarised): 2.7 min on 32 vCPUs (Intel Xeon).", "r²SCAN+rVV10 single point with independent-particle optics (24 atoms, 60 k-points, 371 bands, k·p interpolation between the k-points, spin-polarised): 3.6 min on 16 vCPUs (AMD EPYC).", "r²SCAN+rVV10 single point with independent-particle optics (24 atoms, 60 k-points, 1 k-point for the optics, 113 empty bands, spin-polarised): 3.5 min on 16 vCPUs (Intel Xeon).", "Together these used 3.3 vCPU-hours."]}}